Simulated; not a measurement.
{"formula": "Zr2VGa2", "space_group": "P4/mbm", "property": "relaxed structure and formation energy", "method": {"name": "r²SCAN", "program": "dft", "known_error": "On magnetic metals in our tests, it missed measured formation enthalpies by 0.08 eV per atom and volumes by 2% on average. Its competing phases and elements may have used any of our builds. Put on one zero, their energies agreed within 0.13 meV per atom in nine of ten, but about one magnetic run in fifty ended in another state."}, "notes": ["A learned potential took the relaxation's first steps, and DFT finished it. No distortion of lower symmetry was looked for, except any that an order of spins or orbitals brings, so the crystal may be unstable against one.", "The hull is built from a list of measured and predicted phases of these elements, in the same method. Most of those were relaxed by a learned potential and then loosely by DFT, which in a few left the potential's cell as it was.", "In our tests the cohesive energies of 22 transition metals missed by 0.4 eV per atom on average, and a compound carries its elements' errors in proportion.", "The states at the Fermi level are averaged over about 0.1 eV.", "The formation energy is relative to ω-Zr (lower in r²SCAN than its usual form), bcc V and α-Ga.", "Our list of phases has no other structure of this formula, so none was compared.", "r²SCAN can give a metal moments that are too large, or that the real one lacks, and can choose the wrong order."], "structure": {"cell": {"a": 6.971, "c": 3.801}, "sites": [["Zr", "4g", 0.1759, 0.6759, 0], ["V", "2b", 0, 0, 0.5], ["Ga", "4h", 0.3737, 0.8737, 0.5]], "relaxed_in": "r²SCAN", "before_relaxation": {"source": "a calculated one from the Alexandria database", "space_group": "P4/mbm", "cell": {"a": 6.972, "c": 3.812}, "sites": [["Zr", "4g", 0.1748, 0.6748, 0], ["V", "2b", 0, 0, 0.5], ["Ga", "4h", 0.3715, 0.8715, 0.5]]}}, "values": {"formation_energy_eV_per_atom": -0.581, "energy_above_hull_meV_per_atom": 0, "cohesive_energy_eV_per_atom": 4.93, "band_gap_eV": 0.0, "states_at_fermi_level_per_eV_per_atom": 0.27, "unenhanced_sommerfeld_coefficient_mJ_per_K2_per_mol_of_atoms": 0.64, "density_g_per_cm3": 6.7, "volume_Å3_per_atom": 18.47, "magnetic_order": "antiferromagnetic", "kind_of_order_is_decided_in_this_method": true, "net_moment_μB_per_formula_unit": 0.0, "dimensions_of_bonding": 3, "is_polar": false, "nearest_neighbours_Å": {"Ga–Ga": 2.49, "Zr–Ga": 2.72, "V–Ga": 2.75}, "neighbours": {"Zr": "6 Ga (2 at 2.72 and 4 at 2.86 Å), 4 V at 3.20 Å and 5 Zr (1 at 3.47 and 4 at 3.64 Å)", "V": "4 Ga at 2.75 Å and 8 Zr at 3.20 Å [distorted cuboctahedron]", "Ga": "1 Ga at 2.49 Å, 6 Zr (2 at 2.72 and 4 at 2.86 Å) and 2 V at 2.75 Å"}, "shortest_distances_of_other_pairs_Å": {"V–V": 3.8}, "lowest_mixture_of_other_formulas": [{"formula": "ZrGa", "space_group": "I4_1/amd", "share_of_atoms": 0.8, "formation_energy_eV_per_atom": -0.724, "structure_is_from": "the Materials Project"}, {"formula": "V", "share_of_atoms": 0.2}], "energy_above_that_mixture_meV_per_atom": -1}, "notes_on_the_results": {"notes": ["It has no gap, as the valence and conduction bands overlap, by at least 0.50 eV."]}, "run_times": {"relaxation_and_ground_state": ["The learned potential PET-OMat, first guess at the structure, which DFT may not use (10 atoms): 6 s on 4 vCPUs (AMD EPYC).", "r²SCAN single point, 7 runs (10 atoms): from 8 s (224 k-points, light settings) to 27 s (450 k-points, spin-polarised) on 4 vCPUs (AMD EPYC), summing to 1.8 min.", "r²SCAN single point, 7 runs (20 atoms, spin-polarised): from 12 s (128 k-points, light settings) to 24 s (112 k-points, light settings) on 16 vCPUs (AMD EPYC), summing to 2.1 min.", "r²SCAN relaxation, 2 runs (spin-polarised, 5 steps): 13 s (10 atoms, 216 k-points) and 24 s (20 atoms, 96 k-points) on 16 vCPUs (AMD EPYC).", "r²SCAN single point with band energies, 4 runs (20 atoms, 250 k-points, spin-polarised): from 26 s (bands at 17 k-points) to 60 s (bands at 229 k-points) on 16 vCPUs (AMD EPYC), summing to 2.9 min.", "Together these used 97 vCPU-minutes."]}}